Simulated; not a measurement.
{"material": "amorphous Sb₁₉As₁₁Te₇₀", "family": "infrared chalcogenide glasses", "design": {"base": "Te", "second": "As", "second_percent": 11, "third": "Sb", "third_percent": 19, "fourth": null, "fourth_percent": 0}, "nominal_atomic_percent": {"As": 11.0, "Sb": 19.0, "Te": 70.0}, "method": "One cell of this glass, which learned potentials quenched from the melt and DFT then relaxed. One cell's values scatter about the glass's. The melts were cooled under a load, which was chosen to bring six trial glasses near their measured densities. So fast a quench leaves more disorder than a real glass has, and the composition may really crystallise or unmix. The cells were relaxed in r²SCAN+rVV10 at one k-point, without spin, first by VASP and then more tightly by our DFT code, which moved this cell's atoms by up to 0.27 Å. The density, the neighbours, the spectrum and HSE06's levels are our DFT code's, of the cells as it left them. The moduli, the formation energy and any dielectric constant are VASP's, of the cells as VASP had left them. A cell counts as relaxed if no force is over 0.15 eV/Å. A learned potential proposes how the ions follow a strain or a field, and directions in which it slides are pinned. That can leave one cell's modulus a fifth too high. The moduli are Voigt's averages, an upper bound. Neighbours are counted within 0.4 Å of the sum of their covalent radii but not across four-membered rings, and their means are over the atoms. The mean bond length averages each kind of bond's median. The formation energy is from the elements' crystals and molecules, whose runs had their own cutoff and k-meshes, with no correction. The electrons' responses are plain r²SCAN's. The spectrum is our DFT code's, of independent electrons on a 2×2×2 mesh, with the empty bands raised by HSE06's shift. Tauc's line is fitted where α is 100,000 to 400,000 per cm. The index is at 1550 nm, from that spectrum alone. The index leaves out the defects' absorption, below the Tauc gap or under 0.25 eV in r²SCAN. From that cut up to the foot of the range of Tauc's fit, or to 0.2 eV above the cut if that is higher, ε₂ is capped by a curve of Tauc's form, (1 − cut/E)², which is scaled to meet the spectrum there, so that ε₂ falls to zero with no step. That shape is a choice. The cut, and the share of ε₂ that the cap keeps, are the whole glass's. A nearly gapless cell's index can be a fifth from the others'. The gap between a cell's HSE06 levels is left out where its gap at Γ in r²SCAN+rVV10 is under 0.25 eV, as such a cell may have a lower state with spin.", "check_against_measurements": {"summary": "Against measurements on chalcogenide films and glasses, this method's mean error, and its root-mean-square error in a change, were: density 3% low and 4% (32 cases, and 1 with no value); Young's modulus 14% low and 20% (32 cases); index 7% high and 11% (18 cases); dielectric constant κ 4% high and 24% (8 cases, and 2 with no value); Tauc gap 22% low and 29% (27 cases). Over amorphous materials of all sorts, they were 1% high and 2% for 50 bond lengths, and 1% high and 13% for 53 coordination numbers. Between like materials the Tauc gap did no better than predicting no change. There were too few cases to judge dielectric constant κ. No formation energy or thermal conductivity was compared. The check didn't have the cap on the spectrum, or our DFT code's relaxation, spectra and levels, so the errors with those are untested.", "properties": {"density": {"bar": "met", "least_change_taken_as_resolved": "10%"}, "Young's modulus": {"bar": "missed, with an error in a change of 20%, against a bar of 13% and 44% for predicting no change", "least_change_taken_as_resolved": "22%"}, "refractive index": {"bar": "missed, with an error in a change of 11%, against a bar of 3.5% and 22% for predicting no change", "least_change_taken_as_resolved": "13%"}, "mean bond length": {"bar": "missed, with an error in a change of 2.7% among films, against a bar of 2% and 22% for predicting no change", "least_change_taken_as_resolved": "4%"}, "mean coordination number": {"bar": "missed, with an error in a change of 13% (15% among films), against a bar of 10% and 69% for predicting no change", "least_change_taken_as_resolved": "17%"}}, "failed": {"Tauc gap, between like materials": "an error in a change of 29%, against a bar of 9% and 24% for predicting no change"}}, "atoms_in_the_cell": {"As": 11, "Sb": 19, "Te": 70}, "density_g_per_cm3": 5.733, "youngs_modulus_gpa": null, "mean_coordination": 2.5, "mean_bond_length_angstrom": 2.822, "formation_energy_ev_per_atom": 0.057, "refractive_index": 4.76, "tauc_gap_ev": 0.726, "bulk_modulus_gpa": null, "shear_modulus_gpa": null, "hse06_gap_between_levels_at_gamma_ev": null, "failures": ["It gave no response to a field. As VASP had left it, its gap in r²SCAN is under 0.25 eV, which is too narrow for a finite field."], "structure_from_the_learned_potential": {"cubic_cell_side_angstrom": 15.012, "positions_angstrom": {"As": [[12.405, 10.399, 2.169], [5.516, 5.49, 0.762], [0.612, 14.422, 13.034], [13.829, 4.985, 13.739], [6.223, 14.135, 11.109], [4.967, 11.208, 1.784], [8.487, 14.977, 11.646], [4.97, 6.72, 10.04], [14.653, 1.543, 12.349], [7.333, 10.969, 7.174], [13.646, 12.959, 12.805]], "Sb": [[0.362, 2.402, 8.697], [7.157, 0.843, 5.222], [11.352, 3.616, 3.14], [6.85, 12.067, 4.757], [1.972, 4.366, 2.748], [14.721, 13.825, 2.094], [8.403, 5.152, 5.613], [4.12, 2.726, 10.405], [7.629, 6.77, 12.855], [6.293, 2.189, 13.967], [14.7, 6.871, 0.462], [4.66, 10.532, 9.497], [9.985, 8.083, 9.261], [8.745, 7.801, 1.835], [11.052, 9.131, 13.251], [12.187, 4.744, 7.174], [9.227, 9.31, 6.177], [14.34, 11.35, 5.631], [13.1, 10.468, 9.588]], "Te": [[10.301, 6.441, 11.7], [8.684, 13.032, 8.145], [12.508, 12.769, 3.528], [2.753, 6.75, 4.588], [9.5, 5.282, 8.236], [14.721, 10.775, 0.866], [13.439, 0.636, 5.835], [1.543, 14.002, 10.624], [13.767, 6.451, 11.544], [6.825, 14.598, 2.425], [5.171, 13.969, 5.979], [8.116, 5.073, 0.339], [6.954, 11.845, 12.149], [2.842, 11.905, 7.728], [6.938, 8.412, 10.44], [6.973, 12.754, 14.783], [11.298, 4.957, 14.579], [2.369, 5.853, 0.385], [0.947, 6.337, 6.698], [1.805, 4.376, 10.118], [8.482, 0.021, 14.317], [10.455, 10.755, 10.749], [14.065, 13.748, 9.147], [11.535, 7.682, 0.898], [1.022, 9.108, 2.845], [7.019, 7.599, 5.843], [12.013, 11.735, 7.194], [3.878, 2.45, 5.664], [12.185, 13.902, 14.764], [10.538, 6.208, 4.091], [1.899, 13.322, 3.834], [0.726, 14.099, 6.363], [6.26, 3.737, 8.748], [12.743, 7.883, 8.455], [3.883, 8.197, 8.156], [3.14, 1.127, 7.996], [3.436, 7.239, 12.169], [1.677, 2.97, 13.245], [4.75, 4.884, 6.66], [10.818, 11.387, 0.125], [8.015, 9.175, 14.32], [5.402, 7.546, 2.438], [5.2, 3.692, 2.705], [8.848, 2.488, 2.392], [4.543, 10.459, 4.247], [14.241, 5.315, 2.762], [4.603, 0.152, 12.887], [0.846, 9.956, 7.677], [9.392, 10.265, 3.432], [3.758, 9.233, 0.498], [0.082, 3.753, 6.162], [10.044, 1.512, 8.89], [12.225, 14.407, 11.129], [2.476, 9.833, 11.272], [12.725, 3.464, 9.615], [1.477, 1.908, 0.864], [7.435, 0.779, 8.206], [2.811, 11.433, 13.593], [3.229, 13.135, 1.178], [4.474, 0.962, 1.772], [7.888, 2.542, 11.635], [10.88, 2.371, 13.206], [4.972, 4.564, 12.547], [14.303, 1.442, 3.286], [9.464, 14.128, 5.355], [13.252, 1.742, 14.57], [13.977, 9.011, 12.625], [10.844, 2.584, 5.821], [13.758, 8.754, 4.436], [10.359, 0.147, 2.729]]}}, "structure_relaxed_by_dft": {"cubic_cell_side_angstrom": 15.177, "positions_angstrom": {"As": [[12.593, 10.603, 2.211], [5.699, 5.515, 0.693], [0.67, 14.578, 13.238], [13.986, 5.119, 13.758], [6.767, 14.269, 11.168], [5.018, 11.25, 1.672], [8.945, 0.126, 11.838], [5.122, 6.723, 10.118], [14.827, 1.494, 12.472], [7.324, 11.028, 7.139], [13.839, 13.075, 13.177]], "Sb": [[0.199, 2.65, 8.908], [7.167, 0.774, 5.164], [11.527, 3.613, 3.4], [6.945, 12.145, 4.702], [1.754, 4.533, 2.754], [14.885, 14.021, 2.171], [8.437, 5.239, 5.74], [3.948, 2.706, 10.583], [7.791, 6.873, 13.03], [6.533, 2.13, 14.093], [14.936, 7.024, 0.332], [4.819, 10.577, 9.511], [10.069, 8.195, 9.355], [8.833, 7.892, 1.868], [11.141, 9.398, 13.455], [12.158, 4.766, 7.305], [9.355, 9.432, 6.245], [14.473, 11.556, 5.84], [13.186, 10.629, 9.684]], "Te": [[10.473, 6.706, 11.888], [8.641, 13.05, 8.265], [12.694, 12.904, 3.648], [2.733, 6.727, 4.641], [9.506, 5.285, 8.377], [14.897, 10.984, 0.897], [13.672, 0.704, 6.081], [1.499, 13.973, 10.863], [13.896, 6.645, 11.586], [6.827, 14.944, 2.386], [5.271, 14.032, 6.023], [8.286, 5.136, 0.57], [7.203, 12.019, 12.395], [2.935, 11.954, 7.868], [7.051, 8.454, 10.64], [7.086, 13.007, 15.063], [11.481, 5.148, 14.582], [2.32, 5.809, 0.341], [0.753, 6.489, 6.601], [1.803, 4.588, 10.184], [8.639, 0.081, 14.578], [10.476, 10.849, 10.725], [14.234, 13.932, 9.342], [11.628, 7.921, 0.843], [1.112, 9.316, 2.83], [7.133, 7.704, 5.944], [12.057, 11.825, 7.269], [3.865, 2.323, 5.413], [12.314, 14.23, 14.996], [10.61, 6.224, 4.222], [2.096, 13.552, 3.72], [0.905, 14.391, 6.577], [6.119, 3.504, 8.765], [12.858, 8.022, 8.552], [3.896, 8.2, 8.338], [2.825, 1.055, 7.699], [3.698, 7.199, 12.309], [1.715, 2.868, 13.381], [4.59, 4.664, 6.681], [11.011, 11.669, 0.266], [8.023, 9.254, 14.549], [5.512, 7.508, 2.424], [5.048, 3.798, 2.593], [9.126, 2.458, 2.416], [4.65, 10.476, 4.121], [14.26, 5.666, 2.682], [4.962, 0.217, 12.747], [0.837, 10.122, 7.883], [9.576, 10.37, 3.554], [3.762, 9.259, 0.472], [15.161, 3.864, 6.32], [9.964, 1.278, 9.055], [12.438, 14.383, 11.417], [2.712, 9.8, 11.408], [12.796, 3.662, 9.808], [1.5, 1.854, 0.824], [7.446, 0.589, 8.233], [2.692, 11.344, 13.764], [3.247, 13.199, 1.164], [4.384, 1.195, 1.646], [8.093, 2.605, 11.745], [11.039, 2.549, 13.35], [4.998, 4.408, 12.612], [14.398, 1.412, 3.49], [9.484, 14.228, 5.378], [13.416, 1.885, 14.671], [13.988, 9.229, 12.69], [10.957, 2.478, 6.015], [14.093, 9.047, 4.507], [10.415, 0.009, 2.844]]}}, "structure_as_vasp_had_left_it": {"cubic_cell_side_angstrom": 15.167, "positions_angstrom": {"As": [[12.603, 10.533, 2.253], [5.636, 5.482, 0.733], [0.7, 14.591, 13.218], [13.927, 5.071, 13.771], [6.557, 14.286, 11.126], [5.031, 11.232, 1.662], [8.771, 0.079, 11.774], [4.986, 6.702, 10.145], [14.819, 1.495, 12.42], [7.362, 11.046, 7.17], [13.88, 13.053, 13.144]], "Sb": [[0.274, 2.576, 8.864], [7.158, 0.81, 5.045], [11.477, 3.595, 3.294], [6.964, 12.187, 4.735], [1.776, 4.461, 2.741], [14.902, 13.95, 2.148], [8.461, 5.252, 5.72], [4.031, 2.735, 10.538], [7.764, 6.845, 12.998], [6.435, 2.16, 14.085], [14.862, 6.96, 0.38], [4.835, 10.564, 9.538], [10.073, 8.232, 9.339], [8.798, 7.887, 1.855], [11.123, 9.375, 13.432], [12.217, 4.768, 7.253], [9.396, 9.462, 6.215], [14.464, 11.619, 5.902], [13.204, 10.643, 9.714]], "Te": [[10.456, 6.707, 11.848], [8.625, 13.088, 8.314], [12.705, 12.866, 3.648], [2.756, 6.704, 4.635], [9.572, 5.34, 8.341], [14.91, 10.876, 0.936], [13.697, 0.636, 6.007], [1.549, 13.976, 10.84], [13.897, 6.598, 11.615], [6.758, 14.803, 2.356], [5.303, 14.085, 6.055], [8.226, 5.117, 0.575], [7.099, 12.009, 12.271], [2.966, 11.991, 7.895], [7.001, 8.363, 10.591], [7.063, 12.928, 14.957], [11.39, 5.123, 14.575], [2.286, 5.804, 0.337], [0.78, 6.432, 6.605], [1.826, 4.548, 10.178], [8.606, 0.042, 14.442], [10.505, 10.88, 10.777], [14.261, 13.95, 9.313], [11.579, 7.869, 0.866], [1.137, 9.244, 2.907], [7.163, 7.733, 5.9], [12.044, 11.912, 7.337], [3.912, 2.336, 5.592], [12.332, 14.173, 14.975], [10.628, 6.205, 4.153], [2.084, 13.465, 3.754], [0.874, 14.288, 6.561], [6.219, 3.644, 8.81], [12.855, 8.055, 8.542], [3.868, 8.212, 8.312], [2.957, 1.07, 7.912], [3.595, 7.312, 12.334], [1.698, 2.909, 13.343], [4.657, 4.749, 6.722], [11.045, 11.621, 0.282], [7.943, 9.233, 14.535], [5.443, 7.492, 2.452], [5.018, 3.75, 2.645], [9.087, 2.397, 2.315], [4.671, 10.523, 4.136], [14.236, 5.587, 2.75], [4.826, 0.218, 12.798], [0.88, 10.136, 7.855], [9.549, 10.409, 3.525], [3.715, 9.23, 0.528], [0.042, 3.799, 6.28], [10.086, 1.491, 8.938], [12.467, 14.385, 11.413], [2.664, 9.862, 11.41], [12.833, 3.665, 9.762], [1.487, 1.877, 0.806], [7.557, 0.709, 8.173], [2.685, 11.394, 13.802], [3.245, 13.179, 1.17], [4.32, 1.144, 1.689], [8.021, 2.606, 11.742], [11.011, 2.515, 13.314], [4.989, 4.465, 12.669], [14.446, 1.379, 3.429], [9.523, 14.33, 5.339], [13.393, 1.866, 14.62], [13.974, 9.194, 12.71], [10.965, 2.461, 6.022], [14.1, 9.054, 4.597], [10.496, 0.014, 2.814]]}}, "notes_on_the_results": {"why_null": "Values of hse06_gap_between_levels_at_gamma_ev that aren't known to be sound are left out. Values of youngs_modulus_gpa, bulk_modulus_gpa and shear_modulus_gpa that aren't known to be sound are left out."}, "run_times": ["melt and quench on a learned NEP in LAMMPS, and an anneal on PET-MAD-S 1.6, 6 runs (100 atoms): 1,207 to 1,820 s each on 4 vCPUs (AMD EPYC).", "r²SCAN+rVV10 relaxation in our DFT code, 6 runs (100 atoms): 93 to 321 s each on 8 vCPUs (AMD EPYC, Intel Xeon).", "r²SCAN optical spectrum and HSE06 levels in our DFT code, 6 runs (100 atoms): 135 to 218 s each on 16 vCPUs (AMD EPYC)."]}